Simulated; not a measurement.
{"material": "amorphous InGaZnO₄", "defect": "O vacancy", "method": "These results are calculated by density functional theory, in the hybrid HSE06 unless a key names another functional. The film is modelled by 6 periodic cells, with no surface, which were chosen from 8 for a low energy and a wide gap. First the learned potential PET-MAD-S 1.6 quenched them from the melt at about 60 K/ps, with springs to keep hot anions from pairing. r²SCAN then aged each by keeping whichever of over 100 local disturbances lowered it, and r²SCAN+rVV10 relaxed it to zero stress. Plain r²SCAN then relaxed its atoms once more. Each site is a random O atom of a cell. The film only relaxes about the defect, and isn't melted or annealed with it. The search can move the defect by a bond or more, and to another place at each charge. Our plane-wave PAW DFT code relaxed each charge at fixed volume and spin, first in r²SCAN (500 eV) from distorted starts and from the neighbouring charges' structures, and then in HSE06 (450 eV) from the best of those, at the k-point (¼, ¼, ¼), with Γ too for the band edges. Spin–orbit coupling and zero-point motion are left out. Charged cells have Kumagai and Oba's correction, and vertical levels that of Gake et al., both in our own code, with the film's dielectric constants from perturbation theory in r²SCAN, at Γ in one to three of its cells.", "known_error": "In our tests, mostly on vacancies, H and main-group guests in oxides and nitrides, a site's thermodynamic level in HSE06 moved by 0.05 eV in VASP at the same structures (root mean square), by 0.2 in a cell four times as large, and by 0.2 with 60% more starts, which moved a mean of six sites by 0.1. Most hardly moved, and a few by 1 eV or more. Those starts moved HSE06's vertical levels by 0.4 eV, and formation energies in both HSE06 and r²SCAN by 0.2, apart from two sites in Si₃N₄. Where we compared them, HSE06's gaps of such cells lay from about 1.5 eV under measured ones (SiO₂ and AlN) to about 1 over (Nb₂O₅), so whether a level near an edge is in a real film's gap isn't settled.", "check_against_measurements": "In HSE06, eleven vertical levels in amorphous oxides were 0.9 eV from measured absorption, photoemission and detrapping energies (root mean square), which misses our bar of 0.6, though an absorption also has the attraction that these leave out. The error in a change was 1.2 eV, against 2.1 for predicting none. HSE06's thermodynamic levels in two silicate glasses failed against redox potentials in melts: under 80% of pairs were in order, and changes were worse than predicting none. A melt compensates each charge and these cells don't, and the errors follow the defect's charge, by about 1 eV for each unit.", "definitions": "A level is the Fermi level at which two relaxed charges are equal in energy, whatever barrier lies between them. A vertical level keeps the atoms of its first charge, and has no attraction between electron and hole. Each method's edges are its own highest filled and lowest empty levels of the same cell with nothing added. They can be tail states, and they and the film's own traps can lie on the miscoordinated atoms that a fast quench leaves. U is the level at which a charge gains an electron less that at which it loses one. It is given only at sites where every carrier is on or beside the defect, so its mean needn't be the difference of the mean levels. A carrier counts as spread if under about half of it lies in a sphere of 15 atoms' volume. So small a cell can't hold a shallow, hydrogen-like state. A state with no unpaired electron is spin-restricted. Each method has its own state of each charge, which is the lowest that it found, except that one with a spread carrier has to be 0.7 eV lower to count, and one with a carrier trapped elsewhere 0.5 eV. Charges that weren't tried can be lower, as the film itself can trap further carriers. A bond is any contact within 0.45 Å of the covalent radii's sum that no third atom bridges at over 80°. Formation energies have the Fermi level at the method's own valence edge, and exchange atoms with O₂ molecules. They leave out what the glass itself gained, where undoing the defect shows a gain. That as first relaxed is of the vacancy where it was made, with no search. An atom's spin or share is that in its Voronoi cell.", "charges_tried": ["+2", "+1", "0", "−1", "−2"], "site": "1 of 12", "place_angstrom": [1.33, 4.12, 9.21], "bonds_of_the_O_that_was_there_in_r2scan": "Zn at 1.90, Ga at 1.91, Zn at 1.94, Zn at 1.99 Å", "the_host_cells_atoms_by_number_of_bonds_in_r2scan": {"Ga": {"4": 6, "5": 8, "6": 1}, "In": {"5": 6, "6": 9}, "O": {"2": 1, "3": 20, "4": 38, "5": 1}, "Zn": {"4": 11, "5": 3, "6": 1}}, "structure_before_relaxing_made_from_the_r2scan_host": {"lattice_angstrom": [[10.942, -0.154, -0.306], [-0.154, 10.827, 0.158], [-0.302, 0.157, 10.75]], "positions_angstrom": {"Ga1": [3.92, 10.62, 8.98], "Ga2": [4.67, 2.75, 1.48], "Ga3": [8.18, 0.43, 5.32], "Ga4": [5.01, 9.77, 6.33], "Ga5": [0.41, 10.18, 9.8], "Ga6": [4.98, 7.7, 8.51], "Ga7": [7.88, 6.59, 10.1], "Ga8": [2.89, 10.76, 1.01], "Ga9": [5.82, 5.01, 3.67], "Ga10": [0.45, 5.38, 10.34], "Ga11": [8.26, 3.6, 6.56], "Ga12": [8.92, 6.56, 2.73], "Ga13": [6.26, 7.88, 3.9], "Ga14": [7.44, 6.81, 6.64], "Ga15": [8.37, 9.06, 1.46], "In16": [-0.2, 1.94, 5.29], "In17": [5.55, 2.37, 5.08], "In18": [5.66, 10.84, 2.97], "In19": [5.35, 5.43, 0.11], "In20": [1.69, 7.91, 7.05], "In21": [1.86, 0.28, 6.72], "In22": [2.35, 1.67, 3.27], "In23": [3.07, 6.03, 2.58], "In24": [0.12, 4.09, 2.6], "In25": [2.75, 7.51, -0.29], "In26": [2.45, 4.02, 5.53], "In27": [0.57, 8.9, 2.4], "In28": [7.82, 9.44, 8.82], "In29": [8.68, 3.73, 10.2], "In30": [10.15, 1.23, 0.97], "O31": [9.84, 9.07, 9.24], "O32": [10.08, 5.34, 3.38], "O33": [4.79, 6.64, 4.02], "O34": [7.09, 9.92, 10.76], "O35": [3.82, 6.34, 9.24], "O36": [3.52, 3.52, 7.54], "O37": [9.29, 3.31, 8.1], "O38": [1.39, 9.42, 11.23], "O39": [9.79, 8.13, 3.26], "O40": [4.58, 4.26, 5.17], "O41": [9.6, 5.67, 9.81], "O42": [6.87, 3.57, 4.03], "O43": [8.33, 0.29, 7.45], "O44": [0.33, 1.56, 7.42], "O45": [2.93, 1.9, 1.26], "O46": [1.66, 6.07, 0.93], "O47": [4.3, 7.04, 1.15], "O48": [4.81, 9.42, 4.46], "O49": [6.53, 3.07, 7.01], "O50": [3.78, 11.0, 7.17], "O51": [2.11, 4.25, 3.4], "O52": [8.77, 2.26, 5.42], "O53": [2.21, -0.34, 2.62], "O54": [9.93, 10.03, 1.48], "O55": [2.04, 1.89, 5.3], "O56": [8.43, 5.36, 6.09], "O57": [6.29, 0.52, 5.81], "O58": [7.02, 4.96, 10.36], "O59": [2.82, 0.84, 9.75], "O60": [5.72, 6.28, 7.21], "O61": [6.14, 7.41, 10.08], "O62": [4.22, 3.69, 10.53], "O63": [6.76, 8.94, 2.45], "O64": [2.45, 5.96, 6.43], "O65": [1.06, 6.87, 9.0], "O66": [7.18, 8.17, 5.47], "O67": [4.83, 4.52, 2.15], "O68": [5.95, 9.24, 7.88], "O69": [6.26, 1.79, 1.43], "O70": [7.18, 6.3, 3.23], "O71": [4.48, 1.68, 3.42], "O72": [1.47, 9.47, 5.53], "O73": [0.13, 1.08, 10.25], "O74": [8.47, 7.42, 11.72], "O75": [7.66, 0.65, 3.5], "O76": [-0.36, 7.47, 6.56], "O77": [9.75, 10.63, 5.23], "O78": [3.97, 8.96, 9.68], "O79": [1.44, 9.65, 8.36], "O80": [11.18, 1.84, 2.84], "O81": [5.44, 1.08, 9.13], "O82": [4.58, 10.18, 1.33], "O83": [0.31, 4.06, 5.92], "O84": [2.0, 7.68, 3.3], "O85": [8.15, 7.33, 8.29], "O86": [9.11, 3.06, 1.6], "O87": [3.84, 8.24, 6.88], "O88": [8.72, 1.49, -0.64], "O89": [0.32, 3.55, 0.58], "Zn90": [0.23, 3.51, 7.78], "Zn91": [1.79, 2.4, -0.31], "Zn92": [9.68, 1.3, 8.42], "Zn93": [5.19, 4.44, 7.19], "Zn94": [7.72, 2.47, 2.73], "Zn95": [6.65, 0.99, 10.67], "Zn96": [2.66, 5.19, 8.29], "Zn97": [6.65, 1.21, 7.69], "Zn98": [10.31, 8.85, 5.02], "Zn99": [5.57, 8.6, 0.63], "Zn100": [10.29, 5.62, 5.32], "Zn101": [4.0, 2.49, 9.1], "Zn102": [2.89, 9.17, 4.14], "Zn103": [4.2, 6.64, 5.83], "Zn104": [10.15, 7.34, 8.29]}}, "gap_in_hse06_ev": 2.77, "gap_in_r2scan_ev": 1.57, "levels": [{"charges": "+2/+1", "above_valence_edge_in_hse06_ev": null, "below_conduction_edge_in_hse06_ev": null, "notes_on_hse06": ["Here there is no value, as a carrier is spread over the cell at charge +1."]}, {"charges": "+1/0", "above_valence_edge_in_hse06_ev": null, "below_conduction_edge_in_hse06_ev": null, "notes_on_hse06": ["Here there is no value, as a carrier is spread over the cell at charge +1."]}, {"charges": "0/−1", "above_valence_edge_in_hse06_ev": null, "below_conduction_edge_in_hse06_ev": null, "notes_on_hse06": ["Here there is no value, as a carrier is spread over the cell at charge −1."]}, {"charges": "−1/−2", "above_valence_edge_in_hse06_ev": null, "below_conduction_edge_in_hse06_ev": null, "notes_on_hse06": ["Here there is no value, as a carrier is spread over the cell at charge −1 and −2."]}, {"charges": "+2/0", "above_valence_edge_in_hse06_ev": 2.9, "below_conduction_edge_in_hse06_ev": -0.13, "above_valence_edge_in_r2scan_ev": 1.93, "notes_on_hse06": ["Here it lies above the conduction edge, so charge 0 is at best metastable."]}], "vertical_levels": [{"from_charge": "0", "to_charge": "+1", "above_valence_edge_in_hse06_ev": 1.03, "below_conduction_edge_in_hse06_ev": 1.74}], "neutral_formation_energy_as_first_relaxed_in_hse06_ev": 3.76, "neutral_formation_energy_as_first_relaxed_in_r2scan_ev": 3.86, "states_in_hse06": [{"charge": "+2", "unpaired_electrons": 0, "lowest_of_the_charges_tried_at_fermi_levels": "throughout the gap", "formation_energy_in_hse06_ev": -2.41, "formation_energy_in_r2scan_ev": -0.26, "correction_included_in_hse06_ev": 0.35, "O_atoms_that_moved_over_1.2_angstrom_and_may_have_moved_the_defect": 1, "unpaired_electrons_tried_in_either_method": [0], "starts": {"HSE06": 1, "r²SCAN": 9}, "largest_force_ev_per_angstrom": 0.014, "relaxed_positions_of_atoms_that_moved_over_0.15_angstrom": {"Ga5": [0.59, 10.44, 9.77], "Ga10": [0.24, 5.54, 10.35], "In19": [5.17, 5.44, 0.06], "In20": [1.75, 7.93, 6.89], "In25": [2.74, 7.72, -0.43], "In29": [8.34, 3.58, 10.09], "O31": [9.9, 9.5, 9.06], "O32": [9.99, 5.28, 3.51], "O35": [3.68, 6.43, 9.18], "O41": [9.39, 5.39, 10.0], "O46": [1.22, 5.31, 1.28], "O47": [3.97, 6.97, 1.06], "O51": [2.14, 4.2, 3.55], "O58": [6.8, 4.89, 10.24], "O59": [2.69, 0.74, 9.77], "O62": [3.99, 3.67, 10.53], "O65": [0.83, 6.97, 9.33], "O73": [0.18, 1.3, 10.37], "O83": [0.33, 4.03, 6.07], "O85": [8.23, 7.39, 8.41], "O86": [9.33, 3.1, 1.4], "O88": [8.67, 1.35, -0.6], "O89": [1.44, 3.99, -1.34], "Zn90": [0.18, 3.4, 7.91], "Zn91": [2.08, 2.39, -0.39], "Zn94": [7.8, 2.54, 2.6], "Zn96": [2.54, 5.14, 8.38], "Zn101": [4.24, 2.58, 9.04], "Zn104": [10.21, 7.75, 8.22]}}, {"charge": "+1", "unpaired_electrons": 1, "carriers": "some spread over the cell", "O_atoms_that_moved_over_1.2_angstrom_and_may_have_moved_the_defect": 1, "atoms_with_most_spin": [{"atom": "In30", "spin": 0.04, "from_where_the_vacancy_was_made_angstrom": 4.6, "bonds": "O at 2.02, O at 2.15, O at 2.16, O at 2.19, O at 2.23 Å"}], "other_minima": [{"uncorrected_energy_over_this_in_hse06_ev": 0.94, "unpaired_electrons": 1, "carriers": "on or beside the defect"}], "unpaired_electrons_tried_in_either_method": [1], "starts": {"HSE06": 4, "r²SCAN": 25}, "largest_force_ev_per_angstrom": 0.017, "relaxed_positions_of_atoms_that_moved_over_0.15_angstrom": {"Ga5": [0.54, 10.39, 9.76], "Ga10": [0.26, 5.55, 10.34], "In19": [5.18, 5.43, 0.07], "In20": [1.75, 7.93, 6.91], "In25": [2.75, 7.7, -0.42], "In29": [8.36, 3.59, 10.09], "O31": [9.89, 9.41, 9.08], "O32": [9.99, 5.29, 3.49], "O35": [3.69, 6.42, 9.19], "O41": [9.4, 5.41, 9.98], "O46": [1.23, 5.36, 1.28], "O47": [4.0, 6.98, 1.07], "O51": [2.15, 4.2, 3.54], "O58": [6.81, 4.9, 10.24], "O62": [4.02, 3.68, 10.53], "O65": [0.85, 6.96, 9.3], "O73": [0.18, 1.26, 10.33], "O86": [9.33, 3.11, 1.39], "O89": [1.43, 3.99, -1.33], "Zn91": [2.05, 2.37, -0.4], "Zn94": [7.81, 2.54, 2.59], "Zn96": [2.55, 5.14, 8.38], "Zn101": [4.17, 2.53, 9.06], "Zn104": [10.18, 7.69, 8.2]}}, {"charge": "0", "unpaired_electrons": 0, "carriers": "on or beside the defect", "formation_energy_in_hse06_ev": 3.4, "formation_energy_in_r2scan_ev": 3.61, "O_atoms_that_moved_over_1.2_angstrom_and_may_have_moved_the_defect": 1, "shortest_new_or_shortened_unbridged_contacts_between_the_films_cations": ["Ga10–In24 at 2.60 Å"], "other_minima": [{"uncorrected_energy_over_this_in_hse06_ev": 0.35, "unpaired_electrons": 0}], "unpaired_electrons_tried_in_either_method": [0, 2], "starts": {"HSE06": 2, "r²SCAN": 31}, "largest_force_ev_per_angstrom": 0.049, "relaxed_positions_of_atoms_that_moved_over_0.15_angstrom": {"Ga1": [3.77, 10.6, 8.94], "Ga10": [0.28, 5.21, 10.85], "In29": [8.47, 3.63, 10.11], "O32": [10.02, 5.19, 3.42], "O36": [3.4, 3.63, 7.64], "O46": [1.63, 6.3, 0.91], "O65": [1.16, 6.98, 8.85], "O79": [1.57, 9.79, 8.41], "O86": [9.15, 2.96, 1.43], "O89": [1.45, 3.97, -1.24], "Zn91": [1.96, 2.3, -0.39], "Zn96": [2.44, 5.28, 8.39]}}, {"charge": "−1", "unpaired_electrons": 1, "carriers": "some spread over the cell", "O_atoms_that_moved_over_1.2_angstrom_and_may_have_moved_the_defect": 1, "shortest_new_or_shortened_unbridged_contacts_between_the_films_cations": ["Ga10–In24 at 2.58 Å"], "atoms_with_most_spin": [{"atom": "In30", "spin": 0.03, "from_where_the_vacancy_was_made_angstrom": 4.7, "bonds": "O at 2.02, O at 2.14, O at 2.18, O at 2.19, O at 2.27 Å"}], "unpaired_electrons_tried_in_either_method": [1], "starts": {"HSE06": 3, "r²SCAN": 32}, "largest_force_ev_per_angstrom": 0.028, "relaxed_positions_of_atoms_that_moved_over_0.15_angstrom": {"Ga1": [3.71, 10.61, 8.95], "Ga10": [0.28, 5.18, 10.86], "In20": [1.65, 8.0, 6.93], "In29": [8.48, 3.63, 10.1], "O31": [9.93, 9.14, 9.13], "O36": [3.41, 3.66, 7.64], "O46": [1.7, 6.26, 0.85], "O65": [1.18, 7.02, 8.79], "O66": [7.53, 8.1, 5.37], "O68": [6.08, 9.13, 7.75], "O72": [1.61, 9.55, 5.52], "O79": [1.63, 9.83, 8.43], "O86": [9.15, 2.99, 1.44], "O89": [1.46, 3.98, -1.25], "Zn91": [1.97, 2.31, -0.39], "Zn96": [2.43, 5.32, 8.37], "Zn98": [9.64, 8.71, 5.05]}}, {"charge": "−2", "unpaired_electrons": 0, "carriers": "some spread over the cell", "O_atoms_that_moved_over_1.2_angstrom_and_may_have_moved_the_defect": 1, "shortest_new_or_shortened_unbridged_contacts_between_the_films_cations": ["Ga10–In24 at 2.57 Å"], "unpaired_electrons_tried_in_either_method": [0], "starts": {"HSE06": 1, "r²SCAN": 33}, "largest_force_ev_per_angstrom": 0.034, "relaxed_positions_of_atoms_that_moved_over_0.15_angstrom": {"Ga10": [0.27, 5.2, 10.89], "In29": [8.48, 3.64, 10.1], "In30": [10.07, 1.1, 1.0], "O32": [10.01, 5.19, 3.43], "O36": [3.39, 3.64, 7.65], "O46": [1.66, 6.32, 0.9], "O65": [1.18, 6.97, 8.84], "O79": [1.57, 9.78, 8.4], "O83": [0.31, 4.09, 6.07], "O86": [9.13, 2.98, 1.43], "O89": [1.45, 3.98, -1.21], "Zn90": [0.2, 3.57, 7.93], "Zn91": [1.94, 2.28, -0.41], "Zn96": [2.43, 5.29, 8.39]}}]}